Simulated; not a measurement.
{"formula": "As2O5", "space_group": "P2_12_12_1", "property": "Raman spectrum", "method": {"name": "harmonic modes at Γ, from force constants, Born charges and Raman tensors by perturbation theory in r²SCAN, with Placzek's formula for a powder's areas at 532 nm and 300 K, off resonance", "program": "The DFT code, with our own scripts for the modes, their symmetries and their areas", "known_error": "In our tests on 40 insulators, half of 110 measured Raman lines were met within 1.4%, and nine in ten within 7%; the line of largest area was the one that is measured strongest in 8 of 10 crystals (whose spectra we took from memory), and no efficiency was set against a measured one."}, "notes": ["Strongest means of largest area. Widths aren't calculated, and a narrow line may stand taller.", "Only a few kinds of bond are examined in naming a mode's motion, so it may also stretch others.", "Polar modes are given at their transverse frequencies, with only the Raman area that is scattered within about 15 cm⁻¹ of those. Their longitudinal and oblique waves scatter at other frequencies, and are left out of the lines, the total and the shares.", "The remaining notes are on the crystal's structure and ground state.", "The gap in r²SCAN is typically 20 to 30% too narrow, by our tests."], "caution": "Some of these results are doubtful; see the notes after them.", "values": {"lines_allowed_by_symmetry": 81, "strongest_line_cm-1": 558, "strongest_line_percent_of_area": 25, "strongest_line_efficiency_1e-9_per_cm_per_sr": 170, "total_efficiency_1e-9_per_cm_per_sr": 670, "lines": [{"frequency_cm-1": 37, "symmetry": "A", "area_percent_of_strongest": null, "kinetic_energy_and_motion": "O 61%, As 39%"}, {"frequency_cm-1": 63, "symmetry": "A", "area_percent_of_strongest": 17, "kinetic_energy_and_motion": "O 72%, As 28%"}, {"frequency_cm-1": 66, "symmetry": "B3", "area_percent_of_strongest": 10, "kinetic_energy_and_motion": "O 90%"}, {"frequency_cm-1": 120, "symmetry": "A", "area_percent_of_strongest": 1, "kinetic_energy_and_motion": "As 65%, O 35%"}, {"frequency_cm-1": 131, "symmetry": "B1", "area_percent_of_strongest": "<1", "kinetic_energy_and_motion": "O 55%, As 45%"}, {"frequency_cm-1": 147, "symmetry": "B2", "area_percent_of_strongest": "<1", "kinetic_energy_and_motion": "O 53%, As 47%"}, {"frequency_cm-1": 155, "symmetry": "B1", "area_percent_of_strongest": 1, "kinetic_energy_and_motion": "As 59%, O 41%"}, {"frequency_cm-1": 161, "symmetry": "B2", "area_percent_of_strongest": "<1", "kinetic_energy_and_motion": "O 58%, As 42%"}, {"frequency_cm-1": 177, "symmetry": "B3", "area_percent_of_strongest": "<1", "kinetic_energy_and_motion": "As 76%, O 24%"}, {"frequency_cm-1": 190, "symmetry": "B2", "area_percent_of_strongest": "<1", "kinetic_energy_and_motion": "O 56%, As 44%"}, {"frequency_cm-1": 207, "symmetry": "B1", "area_percent_of_strongest": "<1", "kinetic_energy_and_motion": "As 61%, O 39%"}, {"frequency_cm-1": 208, "symmetry": "A", "area_percent_of_strongest": "<1", "kinetic_energy_and_motion": "As 78%, O 22%"}, {"frequency_cm-1": 217, "symmetry": "B2", "area_percent_of_strongest": "<1", "kinetic_energy_and_motion": "As 64%, O 36%"}, {"frequency_cm-1": 219, "symmetry": "B3", "area_percent_of_strongest": "<1", "kinetic_energy_and_motion": "O 63%, As 37%"}, {"frequency_cm-1": 226, "symmetry": "A", "area_percent_of_strongest": "<1", "kinetic_energy_and_motion": "As 67%, O 33%"}, {"frequency_cm-1": 234, "symmetry": "B3", "area_percent_of_strongest": "<1", "kinetic_energy_and_motion": "As 62%, O 38%"}, {"frequency_cm-1": 237, "symmetry": "A", "area_percent_of_strongest": 3, "kinetic_energy_and_motion": "O 51%, As 49%"}, {"frequency_cm-1": 238, "symmetry": "B1", "area_percent_of_strongest": "<1", "kinetic_energy_and_motion": "O 67%, As 33%"}, {"frequency_cm-1": 243, "symmetry": "B3", "area_percent_of_strongest": "<1", "kinetic_energy_and_motion": "O 86%"}, {"frequency_cm-1": 258, "symmetry": "A", "area_percent_of_strongest": 13, "kinetic_energy_and_motion": "O 89%"}, {"frequency_cm-1": 264, "symmetry": "B1", "area_percent_of_strongest": "<1", "kinetic_energy_and_motion": "O 63%, As 37%"}, {"frequency_cm-1": 271, "symmetry": "B2", "area_percent_of_strongest": 1, "kinetic_energy_and_motion": "O 68%, As 32%"}, {"frequency_cm-1": 279, "symmetry": "B2", "area_percent_of_strongest": "<1", "kinetic_energy_and_motion": "O 64%, As 36%"}, {"frequency_cm-1": 283, "symmetry": "B3", "area_percent_of_strongest": "<1", "kinetic_energy_and_motion": "O 61%, As 39%"}, {"frequency_cm-1": 288, "symmetry": "B1", "area_percent_of_strongest": "<1", "kinetic_energy_and_motion": "O 79%, As 21%"}, {"frequency_cm-1": 298, "symmetry": "A", "area_percent_of_strongest": 6, "kinetic_energy_and_motion": "O 72%, As 28%"}, {"frequency_cm-1": 301, "symmetry": "B1", "area_percent_of_strongest": "<1", "kinetic_energy_and_motion": "O 80%, As 20%"}, {"frequency_cm-1": 310, "symmetry": "B3", "area_percent_of_strongest": "<1", "kinetic_energy_and_motion": "O 52%, As 48%"}, {"frequency_cm-1": 316, "symmetry": "B3", "area_percent_of_strongest": "<1", "kinetic_energy_and_motion": "As 54%, O 46%"}, {"frequency_cm-1": 322, "symmetry": "B2", "area_percent_of_strongest": "<1", "kinetic_energy_and_motion": "O 77%, As 23%"}, {"frequency_cm-1": 338, "symmetry": "A", "area_percent_of_strongest": 9, "kinetic_energy_and_motion": "O 78%, As 22%"}, {"frequency_cm-1": 342, "symmetry": "B3", "area_percent_of_strongest": "<1", "kinetic_energy_and_motion": "O 63%, As 37%"}, {"frequency_cm-1": 347, "symmetry": "B1", "area_percent_of_strongest": "<1", "kinetic_energy_and_motion": "O 53%, As 47%"}, {"frequency_cm-1": 355, "symmetry": "B2", "area_percent_of_strongest": 2, "kinetic_energy_and_motion": "O 64%, As 36%"}, {"frequency_cm-1": 360, "symmetry": "A", "area_percent_of_strongest": 15, "kinetic_energy_and_motion": "O 59%, As 41%"}, {"frequency_cm-1": 371, "symmetry": "A", "area_percent_of_strongest": 40, "kinetic_energy_and_motion": "O 68%, As 32%"}, {"frequency_cm-1": 371, "symmetry": "B2", "area_percent_of_strongest": "<1", "kinetic_energy_and_motion": "As 51%, O 49%"}, {"frequency_cm-1": 377, "symmetry": "B1", "area_percent_of_strongest": "<1", "kinetic_energy_and_motion": "O 51%, As 49%"}, {"frequency_cm-1": 387, "symmetry": "B3", "area_percent_of_strongest": 2, "kinetic_energy_and_motion": "O 77%, As 23%"}, {"frequency_cm-1": 404, "symmetry": "B1", "area_percent_of_strongest": 2, "kinetic_energy_and_motion": "O 75%, As 25%"}, {"frequency_cm-1": 417, "symmetry": "B2", "area_percent_of_strongest": "<1", "kinetic_energy_and_motion": "O 80%, As 20%"}, {"frequency_cm-1": 427, "symmetry": "A", "area_percent_of_strongest": 30, "kinetic_energy_and_motion": "O 89%"}, {"frequency_cm-1": 432, "symmetry": "B1", "area_percent_of_strongest": "<1", "kinetic_energy_and_motion": "O 83%, As 17%"}, {"frequency_cm-1": 440, "symmetry": "B3", "area_percent_of_strongest": "<1", "kinetic_energy_and_motion": "O 78%, As 22%"}, {"frequency_cm-1": 440, "symmetry": "B2", "area_percent_of_strongest": "<1", "kinetic_energy_and_motion": "O 79%, As 21%"}, {"frequency_cm-1": 450, "symmetry": "B2", "area_percent_of_strongest": "<1", "kinetic_energy_and_motion": "O 88%"}, {"frequency_cm-1": 455, "symmetry": "A", "area_percent_of_strongest": 9, "kinetic_energy_and_motion": "O 75%, As 25%; stretches As–O"}, {"frequency_cm-1": 460, "symmetry": "B1", "area_percent_of_strongest": "<1", "kinetic_energy_and_motion": "O 89%"}, {"frequency_cm-1": 476, "symmetry": "B3", "area_percent_of_strongest": 1, "kinetic_energy_and_motion": "O 96%"}, {"frequency_cm-1": 481, "symmetry": "A", "area_percent_of_strongest": 29, "kinetic_energy_and_motion": "O 92%"}, {"frequency_cm-1": 492, "symmetry": "B3", "area_percent_of_strongest": 2, "kinetic_energy_and_motion": "O 87%"}, {"frequency_cm-1": 519, "symmetry": "B2", "area_percent_of_strongest": 2, "kinetic_energy_and_motion": "O 72%, As 28%"}, {"frequency_cm-1": 525, "symmetry": "B1", "area_percent_of_strongest": "<1", "kinetic_energy_and_motion": "O 68%, As 32%"}, {"frequency_cm-1": 558, "symmetry": "A", "area_percent_of_strongest": 100, "kinetic_energy_and_motion": "O 80%, As 20%"}, {"frequency_cm-1": 558, "symmetry": "B2", "area_percent_of_strongest": 3, "kinetic_energy_and_motion": "O 92%"}, {"frequency_cm-1": 558, "symmetry": "B3", "area_percent_of_strongest": "<1", "kinetic_energy_and_motion": "O 83%, As 17%"}, {"frequency_cm-1": 562, "symmetry": "B1", "area_percent_of_strongest": 1, "kinetic_energy_and_motion": "O 95%"}, {"frequency_cm-1": 569, "symmetry": "A", "area_percent_of_strongest": 28, "kinetic_energy_and_motion": "O 72%, As 28%; stretches As–O"}, {"frequency_cm-1": 572, "symmetry": "B2", "area_percent_of_strongest": 1, "kinetic_energy_and_motion": "O 78%, As 22%"}, {"frequency_cm-1": 577, "symmetry": "B1", "area_percent_of_strongest": 2, "kinetic_energy_and_motion": "O 76%, As 24%"}, {"frequency_cm-1": 620, "symmetry": "B3", "area_percent_of_strongest": "<1", "kinetic_energy_and_motion": "O 74%, As 26%; stretches As–O"}, {"frequency_cm-1": 693, "symmetry": "B3", "area_percent_of_strongest": "<1", "kinetic_energy_and_motion": "O 91%; stretches As–O"}, {"frequency_cm-1": 700, "symmetry": "A", "area_percent_of_strongest": 2, "kinetic_energy_and_motion": "O 95%; stretches As–O"}, {"frequency_cm-1": 753, "symmetry": "B2", "area_percent_of_strongest": "<1", "kinetic_energy_and_motion": "O 93%; stretches As–O"}, {"frequency_cm-1": 754, "symmetry": "B1", "area_percent_of_strongest": "<1", "kinetic_energy_and_motion": "O 94%; stretches As–O"}, {"frequency_cm-1": 772, "symmetry": "A", "area_percent_of_strongest": 5, "kinetic_energy_and_motion": "O 83%, As 17%; stretches As–O"}, {"frequency_cm-1": 782, "symmetry": "B3", "area_percent_of_strongest": "<1", "kinetic_energy_and_motion": "O 85%; stretches As–O"}, {"frequency_cm-1": 789, "symmetry": "B1", "area_percent_of_strongest": "<1", "kinetic_energy_and_motion": "O 87%; stretches As–O"}, {"frequency_cm-1": 801, "symmetry": "B2", "area_percent_of_strongest": "<1", "kinetic_energy_and_motion": "O 88%; stretches As–O"}, {"frequency_cm-1": 816, "symmetry": "A", "area_percent_of_strongest": 9, "kinetic_energy_and_motion": "O 88%; stretches As–O"}, {"frequency_cm-1": 837, "symmetry": "B2", "area_percent_of_strongest": 4, "kinetic_energy_and_motion": "O 86%; stretches As–O"}, {"frequency_cm-1": 839, "symmetry": "B1", "area_percent_of_strongest": 4, "kinetic_energy_and_motion": "O 86%; stretches As–O"}, {"frequency_cm-1": 849, "symmetry": "A", "area_percent_of_strongest": 3, "kinetic_energy_and_motion": "O 88%; stretches As–O"}, {"frequency_cm-1": 863, "symmetry": "B3", "area_percent_of_strongest": "<1", "kinetic_energy_and_motion": "O 97%; stretches As–O"}, {"frequency_cm-1": 881, "symmetry": "B3", "area_percent_of_strongest": "<1", "kinetic_energy_and_motion": "O 88%; stretches As–O"}, {"frequency_cm-1": 888, "symmetry": "B1", "area_percent_of_strongest": 2, "kinetic_energy_and_motion": "O 92%; stretches As–O"}, {"frequency_cm-1": 895, "symmetry": "B2", "area_percent_of_strongest": 2, "kinetic_energy_and_motion": "O 92%; stretches As–O"}, {"frequency_cm-1": 932, "symmetry": "A", "area_percent_of_strongest": 15, "kinetic_energy_and_motion": "O 99%; stretches As–O"}, {"frequency_cm-1": 943, "symmetry": "B2", "area_percent_of_strongest": 3, "kinetic_energy_and_motion": "O 92%; stretches As–O"}, {"frequency_cm-1": 945, "symmetry": "B1", "area_percent_of_strongest": 5, "kinetic_energy_and_motion": "O 93%; stretches As–O"}, {"frequency_cm-1": 967, "symmetry": "B3", "area_percent_of_strongest": "<1", "kinetic_energy_and_motion": "O 86%; stretches As–O"}], "optical_modes_by_where_symmetry_allows_them": {"Raman": "21A", "Raman and infrared": "20B1 + 20B2 + 20B3"}, "mean_electronic_permittivity": 3.38}, "structure": {"cell": {"a": 4.643, "b": 8.49, "c": 8.692}, "sites": [["As", "4a", 0.1156, 0.0326, 0.284], ["As", "4a", 0.1221, 0.6528, 0.902], ["O", "4a", 0.0492, 0.0049, 0.4748], ["O", "4a", 0.0965, 0.3161, 0.5408], ["O", "4a", 0.1392, 0.1088, 0.7538], ["O", "4a", 0.1755, 0.52, 0.3306], ["O", "4a", 0.2109, 0.2233, 0.2525]], "relaxed_in": "r²SCAN", "starting_structure": "a measured one from the Crystallography Open Database"}, "ground_state": {"method": "r²SCAN", "program": "dft", "energy_above_hull_meV_per_atom": 0, "magnetic_order": "none"}, "notes_on_the_results": {"notes": ["Its lines under 50 cm⁻¹ aren't counted among the strongest, in the shares or in the efficiencies. They lie close to the laser's own line, and their areas go nearly as the inverse square of an unsure frequency. As calculated, and in percent of the strongest line above 50 cm⁻¹, the area is 16 at 37 cm⁻¹.", "In the vibration at 558 cm⁻¹, with the largest move of an atom taken as 0.1 Å, the first-order changes of length include −0.02 to +0.08 Å for As–O (1.68 to 1.86 Å long, and changing most at 1.83).", "For the three strongest lines above 50 cm⁻¹, the sites with at least 15% of the kinetic energy are: O1 (62%) in the A line at 558 cm⁻¹; As2 (28%), O3 (27%) and O4 (21%) in the A line at 371 cm⁻¹; O3 (61%) in the A line at 427 cm⁻¹. An element's sites are numbered in the structure's order.", "With a least direct gap of only 2.52 eV in r²SCAN, the Raman strengths are rough, and in our test a gap of 1.2 eV gave ZnO the wrong strongest line. They grow fast as a gap narrows, so any error in the gap shows in them, and a laser of 2.33 eV that is near the real gap, or above it, gives other strengths, by resonance.", "A separate calculation of its harmonic spectrum, by frozen waves, found no imaginary mode at its own wavevectors."]}, "run_times": {"this_property": ["r²SCAN DFPT Γ-point phonons, permittivity and Born charges with their ground state (28 atoms, 54 k-points, further k-points of its own for the field's response): 2.8 min on 16 vCPUs (AMD EPYC).", "r²SCAN DFPT Raman tensors and χ⁽²⁾ with their ground state (28 atoms, 45 k-points, further k-points of its own for the field's response): 6.8 min on 16 vCPUs (Intel Xeon).", "Together these used 2.6 vCPU-hours."]}}